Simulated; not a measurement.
{"formula": "RbK2LiI4", "space_group": "Cmcm", "property": "orbital make-up of the electronic states", "method": {"name": "r²SCAN+rVV10, with Löwdin's projections of the states", "program": "our DFT code", "known_error": "In our tests on 61 crystals, our DFT code and VASP agreed within 0.05 eV on a centre and 1 point on a share nine times in ten, but another choice of orbitals often changes a share by 10 to 60% of itself, and typically moves a centre by 0.1 eV, or by 0.3 for an early metal's d and 0.7 for a metal's p."}, "notes": ["Our DFT code projects the states on free atoms' orbitals, made orthogonal by Löwdin's method, and our own script averages over energy, so counts and shares are approximate.", "A shell's centre is the mean energy of the middle 80% of its filled states, over all its element's atoms, and its marks are the means around their 10% and 90% points. Its count includes its share of the bonds, so a formally empty shell has one too.", "Energies are from the valence-band top, and states are counted down to −17 eV. A shell may have gaps between its marks, so its centre is a mean and needn't be a level. Weight in a distant band can pull a mark far out, and the centre too.", "The shares of the highest filled and the lowest empty state are means over any states that are degenerate with them. Those within 0.3 eV can differ, since a flatter band nearby can outweigh that state.", "These states are calculated without spin–orbit coupling, which would split I 5p and Rb 4p.", "The remaining notes are on the crystal's structure and ground state.", "The gap of a halide in r²SCAN+rVV10 is typically 25 to 35% too narrow, by our tests.", "With spin–orbit coupling a gap in r²SCAN+rVV10 is usually too narrow, so it needn't be nearer the real one than the gap without."], "caution": "Some of these results are doubtful; see the notes after them.", "values": {"filled_shells": {"Rb 4p": {"electrons_per_atom": 6.0, "centre_eV": -9.89, "lower_mark_eV": -10.0, "upper_mark_eV": -9.9}, "K 3p": {"electrons_per_atom": 6.0, "centre_eV": -12.33, "lower_mark_eV": -12.4, "upper_mark_eV": -12.2}, "I 5p": {"electrons_per_atom": 5.7, "centre_eV": -0.85, "lower_mark_eV": -1.7, "upper_mark_eV": -0.2}}, "shares_within_0.3_eV_of_the_valence_band_top_percent": {"I 5p": 98, "the rest": 2}, "shares_within_0.3_eV_of_the_conduction_band_bottom_percent": {"I 5p": 3, "the rest": 97}, "shares_of_the_highest_filled_state_percent": {"I 5p": 99, "the rest": 1}, "shares_of_the_lowest_empty_state_percent": {"the rest": 100}}, "structure": {"cell": {"a": 4.836, "b": 16.134, "c": 17.065}, "sites": [["Rb", "4c", 0, 0.1078, 0.25], ["K", "8f", 0, 0.3647, 0.054], ["Li", "4c", 0, 0.8363, 0.25], ["I", "4a", 0, 0, 0], ["I", "4c", 0, 0.4308, 0.25], ["I", "8f", 0, 0.2721, 0.6272]], "relaxed_in": "r²SCAN+rVV10", "starting_structure": "a calculated one from the Alexandria database"}, "ground_state": {"method": "r²SCAN+rVV10", "program": "our DFT code", "energy_above_hull_meV_per_atom": 22, "magnetic_order": "none"}, "notes_on_the_results": {"notes": ["The highest energy at which Rb 4p holds most of the states is −9.84 eV, and the next band begins 7.75 eV above that. The highest energy at which K 3p holds most of the states is −12.24 eV, and the next band begins 0.85 eV above that.", "The rest of the states lies in shells that aren't named, such as most elements' outer s, or in no orbital, as between the atoms. At the conduction-band bottom it is so large that the named shells are a poor description. Most metals' empty p shells aren't projected on, so their neighbours' counts and shares take in part of that weight."]}, "run_times": {"this_property": ["Our DFT code, r²SCAN+rVV10 single point with density of states (16 atoms, 108 k-points, 576-point k-mesh for the density of states): 2.1 min on 16 vCPUs (Intel Xeon)."]}}